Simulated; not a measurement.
{"formula": "Nb2Ru5AlSi2", "space_group": "P4/mbm", "property": "plasma frequency and Fermi velocity", "method": {"name": "r²SCAN", "program": "The DFT code and BoltzTraP2 26.3.1", "known_error": "In our tests on 28 metals, its plasma frequencies missed the measured ones by 13% in the median and were mostly too high, most of all in the magnets Fe and FeSn, at 1.7 and 2.6 times the measured."}, "notes": ["BoltzTraP2 interpolated the bands from 210 irreducible k-points. The sums over the Fermi surface are at 300 K, without spin–orbit coupling. The plasma frequency is Drude's, unscreened. All electrons are taken to have one mean free path λ, which isn't calculated. Correlations that make electrons heavier are left out."], "values": {"plasma_frequency_eV": 2.7, "rms_fermi_velocity_1e5_m_per_s": 3.89, "resistivity_times_mean_free_path_1e-16_ohm_m2": 28.7, "lowest_plasma_frequency_eV": 1.43, "highest_plasma_frequency_eV": 4.22, "resistivity_times_mean_free_path_along_best_axis_1e-16_ohm_m2": 12.9, "resistivity_times_mean_free_path_along_worst_axis_1e-16_ohm_m2": 73.8}, "structure": {"cell": {"a": 9.635, "c": 3.078}, "sites": [["Nb", "4g", 0.1744, 0.6744, 0], ["Ru", "2c", 0, 0.5, 0.5], ["Ru", "8j", 0.0642, 0.2054, 0.5], ["Al", "2a", 0, 0, 0], ["Si", "4g", 0.3708, 0.8708, 0]], "relaxed_in": "r²SCAN", "starting_structure": "a calculated one from the Alexandria database"}, "ground_state": {"method": "r²SCAN", "program": "dft", "energy_above_hull_meV_per_atom": 83, "magnetic_order": "none"}, "notes_on_the_results": {"notes": ["The plasma frequency is 1.43 eV in the ab plane and 4.22 along c, with a root mean square of 2.70. On their own k-mesh, these sums have 0.26 states per eV and atom at the Fermi level.", "The resistivity times λ is 73.8 × 10⁻¹⁶ Ω m² in the ab plane and 12.9 along c, with a harmonic mean of 28.7."]}, "run_times": {"this_property": ["r²SCAN single point with band energies, 5 runs (20 atoms, 144 k-points): from 16 s (bands at 42 k-points) to 86 s (bands at 320 k-points) on 16 vCPUs (Intel Xeon), summing to 3.5 min.", "BoltzTraP2, band interpolation and Boltzmann transport, 3 runs (20 atoms, 13 bands): from 3 s (42 irreducible k-points) to 4 s (90 irreducible k-points) on 4 vCPUs (AMD EPYC), summing to 10 s.", "Together these used 57 vCPU-minutes."]}}